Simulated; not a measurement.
{"title": "Selective deposition: RuO₄ [ruthenium tetroxide] on a layer of the inhibitor NMe₃ [trimethylamine] on bare Ru(0001)", "layer": {"each_molecule_binds_by": "NMe₃ → C₃H₈N* + ½ H₂", "molecules_in_the_full_cell": 5, "molecules_per_nm2": 3.2, "note": "The layer is taken as given here, whether or not it would form and last at a process's temperature."}, "notation": "A star marks what is bound to the surface, and an inhibitor's group is written as its formula in square brackets.", "series": [{"series": "Selective deposition: RuO₄ [ruthenium tetroxide] on a layer of NMe₃ [trimethylamine] on each surface", "what_changes": "the surface"}, {"series": "Selective deposition: each precursor on a layer of NMe₃ [trimethylamine] on bare Ru(0001)", "what_changes": "the precursor"}, {"series": "Selective deposition: RuO₄ [ruthenium tetroxide] on a layer of each inhibitor on bare Ru(0001)", "what_changes": "the inhibitor"}], "method": {"slab": "The slab was cut from the bulk crystal, with 4 atomic layers. The lowest 2 are held at the bulk's places. Its pattern was then repeated in a wider cell. Learned potentials proposed the layer's packing. For this record DFT relaxed all but the 50 held atoms of the slab's 160 (Ru₁₀₀C₁₅H₄₀N₅), in a periodic cell of 13.49 by 13.49 Å at 120° (1.57 nm²) that is 22.5 Å high. Those atoms and that height are the full layer's.", "dft": "Plane-wave PAW DFT, with a cutoff of 540 eV (around which the plane waves fade out), a 2×2 mesh of k-points shifted from Γ by 0.5 and 0.5 of a step, Gaussian smearing of 0.2 eV and a dipole correction. Each gas is one molecule in a box, at the same cutoff. Structures were converged on r²SCAN+rVV10's own forces, to 0.05 eV/Å, or at worst 0.1, unless a doubt says otherwise, by our optimiser, in which a learned potential only chooses the next point. Each energy is then a single point with a search for lower electronic states, magnetic ones included. The values in optB88-vdW and rev-vdW-DF2 are such single points on r²SCAN+rVV10's structures, and not those methods' own minima or saddles.", "search": "The structures were proposed by the potential PET-MAD (PET-MAD-S 1.6, learned from r²SCAN without spin), with D3(BJ) added. For binding, the whole precursor was dropped on the layer from up to 32 starts, and the lowest were briefly annealed with the layer. A reaction's own start counts as bound too, unless the potential's way in to it has a hump that would hinder it. A lower start behind such a hump is noted, or listed as a reaction if it binds by over 1.8 eV. Each search's energies count from the lowest, in DFT, of a few forms of the layer alone, among them any lower one that it had itself made. These reactions were searched, unless a note says otherwise: the sort that is fastest on the clean face and up to two others, at the roomiest places that the layer leaves, and the likeliest of a few sorts of attack on the inhibitor. For each, the precursor was lowered into the layer from up to 32 starts, held with its bonds half made, and annealed. The lowest structures were climbed to saddles, or scanned along those bonds. Where the top was low, the precursor was also drawn back out by stages, to look for a higher point on its way in. DFT then converged the best path's top and its products, but didn't follow the path between them. A saddle has a negative curvature in DFT along the reacting bonds, and may have soft unstable motions besides. Where none was reached, the top is a structure that springs held, without the springs' energy, which can lie above or below the true saddle. Where the way in has a top too, the values are for the one whose free energy at 500 K is estimated to be higher, and each rate takes whichever is higher by its own method and temperature. A second learned potential also annealed some of the best structures, and its structure is used where DFT found that clearly lower. A lower pose or path, or another reaction altogether, may exist.", "warnings": "The optimiser's points go through the program's interface for dynamics, which can warn of a trajectory's energy whenever the search jumps to an unrelated structure. A real change of electronic state at a given structure shows against its single point, and is then listed as a doubt.", "states": "All of these are r²SCAN+rVV10's, unless a key names another method. An atom's number is its place in the cell, and a bonded neighbour is any atom within about 1.3 times the sum of the covalent radii, which at a saddle can be a mere contact. Energies count from the surface before the step, with any arriving gas far away. Atoms' moments are Hirshfeld's. The dipole is the whole cell's, and is positive where its positive end is on top. The room above a site is the mean distance to the inhibitors' nearest heavy atom from points 1.5, 3 and 4.5 Å above it, each counted up to 6 Å. Positions are those of the precursor and the atoms that hold it, with the vacuum along +z.", "rates": "Rates are by transition-state theory, from each named method's energies on r²SCAN+rVV10's structures, with a value for each temperature. The spread is the range of the methods' logarithms. rev-vdW-DF2 and optB88-vdW are close kin, so their agreement shows little. Gases are ideal, with their translation, rigid rotation, symmetry number and spin. Vibrations from the clean face are r²SCAN+rVV10's harmonic ones for the same sort of state without the inhibitor, so they leave out any entropy that crowding takes. Estimated vibrations come from a rule of ours, which turns a gas's rigid motions into soft vibrations and is fitted to calculated ones, so their prefactors are only typical ones. On 919 calculated states, most of them outside that fit, it misses the free energy's thermal part by 12% on average (about 13-fold in a rate at 280 °C), and by far more with bulky ligands, so it's shifted to match a like calculated state where there is one. Every site is taken to cover 0.2 nm², to match the calculated one, to ignore its neighbours and to trap each molecule that strikes it while it's empty. Desorption follows from that by detailed balance. “At once” marks a constant over kT/h, about 10¹³ s⁻¹, where this theory fails and no spread is given. A reaction's rate is how fast an unreacted site is converted for good, if that were its only reaction. A product can fall back until its by-product leaves, or until a further step uses it up, which is assumed to take a second. Only the time that a site spends unreacted is counted, so a rate can exceed that step's. A reaction with no barrier, whose product lies below the bound molecule, is taken straight from the gas, with no wait as that molecule, so its rate is an upper limit. The rate includes the wait for a molecule, so it can't exceed the collisions, and methods that all reach that limit may still differ on the barrier. Tunnelling, other conformers and a weakly bound molecule's free gliding are left out, so the spread isn't the whole error. These are single steps on an ideal face, and not rates of growth."}, "known_errors": ["This method's transition states missed our check against measurements: r²SCAN+rVV10 put 18 of 19, mostly of small molecules on silicon and metals, lower against the gas than experiments do, and was off by 0.38 eV on average (76% of their mean size, or 3.7 decades in a rate at 250 °C), and rev-vdW-DF2 by 0.30 eV (59%). A second check judged r²SCAN+rVV10's mean errors by pass marks that we fixed beforehand. Its measurements are mostly of small molecules, and its desorptions mostly of weakly bound ones, near 200 K. The 55 free-energy barriers to desorption from metals were 22% off, mostly too high, which passes, but is no better than guessing one value for all (rev-vdW-DF2 was 30% off, mostly too low, and misses). Without Au and Ag r²SCAN+rVV10's error is 32%, which would miss. The 31 on bare oxides and graphite were 18% off, which passes (rev-vdW-DF2 was 29% off, and misses). The 20 prefactors of desorption were 1.5 decades off, mostly too high, which only just passes, but is no better than guessing one value for all. The 16 free-energy barriers to a first reaction on metals were 26% off, mostly too low, which misses (rev-vdW-DF2 was 26% off, mostly too low, and misses). The 14 free-energy barriers to a layer's decomposition on metals were 51% off, mostly too high, which misses, and is no better than guessing one value for all (rev-vdW-DF2 was 50% off, and misses). The worst was four times too high, in a perfect layer that left its fragments no free site, and 3 more layers gave no value. The 10 chances that a precursor reacts at a collision were 4.2 decades off, too high in 8, which misses, and is no better than guessing one value for all (rev-vdW-DF2 was 4.0 decades off, too high in 8, and misses). About half of those references are our estimates from the dose that saturates a face, whereas the calculation is for its best site. The 12 chances that H₂ or CH₄ reacts at a collision with a metal were 1.6 decades off, too high in 12, which passes (rev-vdW-DF2 was 1.0 decades off, too high in 10, and passes). The 43 full layers' densities were 27% off, which misses. On metals the outcome was right for 42 of 43 molecules that react on heating, and 18 of 27 that leave whole, which misses. Another 5 of its slowest cases hadn't ended. No rate was checked for a precursor of Mo, Ru or Hf, on a native oxide, or for any precursor on a layer.", "The layer is one packing in a small periodic cell, on an ideal slab, and a missing molecule repeats in every cell. A real layer has a range of gaps, and boundaries and dirt, and can spread aside to make room. A co-reactant can also change it, as by hydrolysing a silane's remaining ligands. So these numbers don't say whether a real film grows. No barrier in a layer has been checked against a measurement.", "Forty cases on layers were searched again, from another seed and with twice the effort. In r²SCAN+rVV10, 76 bound states moved by 0.06 eV on average (5% of the binding), and three were lower by 0.2 to 0.9 eV. 126 reactions' tops moved by 0.15 eV (13% of their mean distance from the gas's level): 12 were lower by 0.2 to 1.3 eV, and 14 higher by 0.2 to 1.0. So the fastest rate at 250 °C moved over a hundredfold on 17 of 75 faces. Both searches share their potentials and their rules for sites, and can miss the same path.", "Outside the rates, energies are electronic ones, extrapolated to no smearing, with no zero-point, thermal or entropy terms and no spin–orbit coupling. They hold for this slab and coverage, and the slab's size wasn't varied for this case.", "These are calculated steps on ideal slabs, and no forecast of whether or where a film grows, even where the methods agree. A rule that we built on such steps called 22 of 50 published cases of selective deposition rightly (44%), where always saying “no selectivity” gets 25."], "on_the_full_layer": {"the_layer_alone": {"room_above_the_roomiest_site_Å": 2.8, "work_function_eV": 2.68, "dipole_e_Å": 2.15}, "binding": {"value": {"quantity": "adsorption energy of the whole precursor, which is negative where it binds", "eV": {"r²SCAN+rVV10": -4.32, "optB88-vdW": -3.9, "rev-vdW-DF2": -3.69}, "agreement": "The slab's 3 methods with dispersion agree on the sign, and span 0.63 eV, or 15% of r²SCAN+rVV10's value."}, "held_by": "bonding of its O to the face's Ru and bonding of its Ru to the face's Ru", "shortest_distances_Å": {"its Ru to the face's Ru": 2.56, "its O to the face's Ru": 1.91}, "height_of_its_Ru_above_the_undisturbed_layer's_highest_heavy_atom_Å": -0.8, "bader_charge_of_the_bound_molecule_e": -1.89}, "reactions": [{"sort": "scission of its Ru–O bond", "equation": "RuO₄ → RuO₃* + O*"}], "not_searched": ["No further reaction was searched, since in the learned potential the precursor reacts freely with the face itself."], "note_on_the_rates": "The bound precursor hardly leaves at these temperatures, so its metal is taken up however slowly it then reacts.", "rates": {"celsius": [150, 250, 350], "gas_pressure_Pa": 10, "log10_collisions_with_a_site_per_second": [4.3, 4.3, 4.2], "the_whole_molecule": {"vibrations": "estimated", "entropy_of_adsorption_J_per_mol_K_at_250_C_and_1_bar": -185, "desorption": {"log10_prefactor_per_second_at_250_C": 17.7, "arrhenius_activation_energy_eV_at_250_C": {"r²SCAN+rVV10": 4.31, "rev-vdW-DF2": 3.67, "optB88-vdW": 3.88}, "log10_rate_constant_per_second": {"r²SCAN+rVV10": [-33.6, -23.8, -17.1], "rev-vdW-DF2": [-26.0, -17.6, -12.0], "optB88-vdW": [-28.6, -19.7, -13.7], "spread": [7.6, 6.2, 5.1]}}, "log10_share_of_sites_taken_if_it_did_not_react": {"r²SCAN+rVV10": [0.0, 0.0, 0.0], "rev-vdW-DF2": [0.0, 0.0, 0.0], "optB88-vdW": [0.0, 0.0, 0.0], "spread": [0.0, 0.0, 0.0]}}, "reactions": [{"equation": "RuO₄ → RuO₃* + O*"}]}}, "on_the_layer_with_one_molecule_missing": {"the_layer_alone": {"room_above_the_roomiest_site_Å": 3.8, "work_function_eV": 2.96, "dipole_e_Å": 1.92}, "binding": {"value": {"quantity": "adsorption energy of the whole precursor, which is negative where it binds", "eV": {"r²SCAN+rVV10": -4.82, "optB88-vdW": -4.29, "rev-vdW-DF2": -4.14}, "agreement": "The slab's 3 methods with dispersion agree on the sign, and span 0.68 eV, or 14% of r²SCAN+rVV10's value."}, "held_by": "bonding of its O to the face's Ru and bonding of its Ru to the face's Ru", "shortest_distances_Å": {"its O to the face's Ru": 1.92}, "height_of_its_Ru_above_the_undisturbed_layer's_highest_heavy_atom_Å": -0.3, "bader_charge_of_the_bound_molecule_e": -1.98}, "reactions": [{"sort": "scission of its Ru–O bond", "equation": "RuO₄ → RuO₃* + O*", "outcome": "DFT converged a saddle. On the way in between the inhibitors, the potential found no hump that lay above both its own top of the reaction and a level 1.1 eV under the gas. That top lies below the bound precursor, so no barrier from there was found.", "doubts": ["Some of these results are doubtful; see the notes after them."], "values": [{"quantity": "energy of the saddle, from the layer and the gas apart", "eV": {"r²SCAN+rVV10": -5.36, "optB88-vdW": -4.73, "rev-vdW-DF2": -4.62}, "agreement": "The slab's 3 methods with dispersion agree on the sign, and span 0.74 eV, or 14% of r²SCAN+rVV10's value."}, {"quantity": "that top less the same reaction's on the clean face, each from its own reactants apart, in its own cell and at its own best site, which needn't be the same one", "eV": {"r²SCAN+rVV10": -0.1, "optB88-vdW": -0.17, "rev-vdW-DF2": -0.08}, "agreement": "The slab's 3 methods with dispersion agree on the sign, and span 0.09 eV, about a value near zero."}, {"quantity": "reaction energy with all the products on the surface, from the layer and the gas apart", "eV": {"r²SCAN+rVV10": -5.48, "optB88-vdW": -4.83, "rev-vdW-DF2": -4.7}, "agreement": "The slab's 3 methods with dispersion agree on the sign, and span 0.78 eV, or 14% of r²SCAN+rVV10's value."}], "notes": ["In optB88-vdW the atoms' moments differ much from r²SCAN+rVV10's in the products on the surface.", "In rev-vdW-DF2 the atoms' moments differ much from r²SCAN+rVV10's in the products on the surface."], "states": [{"state": "the reaction's top", "energy_eV": -5.36, "lengths_Å": {"Ru149–O153": 2.3, "O153–Ru89": 2.04}, "height_of_its_Ru_above_the_undisturbed_layer's_highest_heavy_atom_Å": -0.9, "bonded_neighbours_Å": {"Ru89": "O150 2.04, O153 2.04, 10 Ru at 2.57 to 2.91", "Ru149": "O151 1.69, O152 2.00, O150 2.01, O153 2.30, Ru94 2.39, Ru93 2.91, Ru89 2.91", "O153": "Ru93 2.03, Ru89 2.04, Ru88 2.11, Ru149 2.30"}, "bader_charges_e": {"Ru89": 0.43, "Ru149": 1.33, "O153": -0.99}, "work_function_eV": 3.42, "dipole_e_Å": 1.5}, {"state": "the products on the surface", "energy_eV": -5.48, "lengths_Å": {"Ru149–O153": 2.92, "O153–Ru89": 2.03}, "height_of_its_Ru_above_the_undisturbed_layer's_highest_heavy_atom_Å": -0.9, "bonded_neighbours_Å": {"Ru89": "O153 2.03, O150 2.06, 10 Ru at 2.55 to 3.14", "Ru149": "O151 1.70, O152 1.93, O150 1.94, Ru94 2.33, Ru93 3.12, Ru89 3.14", "O153": "Ru88 1.95, Ru93 2.01, Ru89 2.03"}, "bader_charges_e": {"Ru89": 0.44, "Ru149": 1.32, "O153": -0.94}, "moments_muB": {"cell": 0.51, "Ru89": -0.02, "Ru149": 0.45, "O153": 0.0}, "work_function_eV": 3.4, "dipole_e_Å": 1.52}], "notes_on_the_results": {"doubts": ["Its saddle wasn't followed down to the reactants and the products."]}}, {"sort": "the reaction of a pose as DFT relaxed it", "equation": "RuO₄ → its products* (Ru–O parted)", "outcome": "A pose that the learned potential had reached from the gas, with springs keeping the precursor whole, reacted as DFT relaxed it. No barrier before that pose was searched for.", "values": [{"quantity": "reaction energy with all the products on the surface, from the layer and the gas apart", "eV": {"r²SCAN+rVV10": -5.61, "optB88-vdW": -4.94, "rev-vdW-DF2": -4.88}, "agreement": "The slab's 3 methods with dispersion agree on the sign, and span 0.73 eV, or 13% of r²SCAN+rVV10's value."}], "states": [{"state": "the products on the surface", "energy_eV": -5.61, "height_of_its_Ru_above_the_undisturbed_layer's_highest_heavy_atom_Å": -1.0, "bonded_neighbours_Å": {"Ru149": "O153 1.70, O152 2.03, O150 2.06, O151 2.10, Ru93 2.39, Ru94 2.68, Ru98 2.74"}, "bader_charges_e": {"Ru149": 1.35}, "work_function_eV": 3.48, "dipole_e_Å": 1.45}], "positions_Å": {"the products on the surface": "Ru89 1.30 5.49 12.34; Ru93 2.81 7.71 12.24; Ru94 -0.05 7.73 12.44; Ru97 3.98 10.07 12.35; Ru98 1.37 10.15 12.43; Ru99 -1.36 10.11 12.33; Ru149 1.78 8.22 14.34; O150 0.08 9.28 13.84; O151 0.59 6.53 13.97; O152 2.74 9.97 13.97; O153 2.64 7.61 15.67"}}], "not_searched": ["No further reaction was searched, since in the learned potential the precursor reacts freely with the face itself."], "note_on_the_rates": "The bound precursor hardly leaves at these temperatures, so its metal is taken up however slowly it then reacts.", "rates": {"celsius": [150, 250, 350], "gas_pressure_Pa": 10, "log10_collisions_with_a_site_per_second": [4.3, 4.3, 4.2], "the_whole_molecule": {"vibrations": "estimated", "entropy_of_adsorption_J_per_mol_K_at_250_C_and_1_bar": -185, "desorption": {"log10_prefactor_per_second_at_250_C": 17.7, "arrhenius_activation_energy_eV_at_250_C": {"r²SCAN+rVV10": 4.8, "rev-vdW-DF2": 4.12, "optB88-vdW": 4.27}, "log10_rate_constant_per_second": {"r²SCAN+rVV10": [-39.5, -28.5, -21.1], "rev-vdW-DF2": [-31.4, -22.0, -15.6], "optB88-vdW": [-33.2, -23.4, -16.8], "spread": [8.1, 6.5, 5.5]}}, "log10_share_of_sites_taken_if_it_did_not_react": {"r²SCAN+rVV10": [0.0, 0.0, 0.0], "rev-vdW-DF2": [0.0, 0.0, 0.0], "optB88-vdW": [0.0, 0.0, 0.0], "spread": [0.0, 0.0, 0.0]}}, "reactions": [{"equation": "RuO₄ → RuO₃* + O*", "vibrations": "from the clean face and estimated", "over_its_transition_state_from_the_bound_molecule": {"log10_rate_constant_per_second": {"r²SCAN+rVV10": ["at once", "at once", "at once"], "rev-vdW-DF2": ["at once", "at once", "at once"], "optB88-vdW": ["at once", "at once", "at once"]}}, "log10_rate_per_site_per_second_if_it_were_the_only_reaction": {"r²SCAN+rVV10": [4.3, 4.3, 4.2], "rev-vdW-DF2": [4.3, 4.2, 4.1], "optB88-vdW": [4.3, 4.2, 4.1], "spread": [0.0, 0.1, 0.1]}}, {"equation": "RuO₄ → its products* (Ru–O parted)", "note": "No barrier was found on the path to its product, so its rate is an upper limit.", "vibrations": "estimated", "log10_chance_that_a_colliding_molecule_reacts_before_it_leaves": {"r²SCAN+rVV10": [0.0, 0.0, 0.0], "rev-vdW-DF2": [0.0, 0.0, 0.0], "optB88-vdW": [0.0, 0.0, 0.0], "spread": [0.0, 0.0, 0.0]}, "log10_rate_per_site_per_second_if_it_were_the_only_reaction": {"r²SCAN+rVV10": [4.3, 4.3, 4.2], "rev-vdW-DF2": [4.3, 4.3, 4.2], "optB88-vdW": [4.3, 4.3, 4.2], "spread": [0.0, 0.0, 0.0]}}]}}, "run_times": ["annealing of the layer with the learned potential PET-MAD and D3(BJ), 2 runs (148 to 160 atoms): 511 to 815 s each on 16 vCPUs (AMD EPYC, Intel Xeon).", "search for the precursor's poses on the layer with the learned potential PET-MAD and D3(BJ), 2 runs (153 to 165 atoms): 899 to 938 s each on 16 vCPUs (AMD EPYC).", "search for the precursor's reaction in the layer with the learned potential PET-MAD and D3(BJ), 2 runs (153 to 165 atoms): 1,932 to 2,500 s each on 16 vCPUs (Intel Xeon).", "r²SCAN+rVV10 relaxation of a molecule in the DFT code, with the learned potential PET-MAD choosing the steps (5 atoms): 27 s on 8 vCPUs (AMD EPYC).", "r²SCAN+rVV10 single point of a molecule in the DFT code, with a search for lower electronic states (5 atoms): 35 s on 8 vCPUs (AMD EPYC).", "r²SCAN+rVV10 relaxation, with the learned potential PET-MAD choosing the steps, 9 runs (148 to 165 atoms): 78 to 559 s each on 16 vCPUs (AMD EPYC, Intel Xeon).", "anneals by molecular dynamics, and relaxations with a learned potential, and not DFT, 4 runs (153 to 165 atoms): 48 to 183 s each on one shared H100.", "r²SCAN+rVV10 single point, with a search for lower electronic states, 9 runs (148 to 165 atoms): 1,783 to 7,044 s each on 16 vCPUs (AMD EPYC, Intel Xeon).", "r²SCAN+rVV10 search for a saddle in the DFT code, with the learned potential PET-MAD choosing the steps, 2 runs (153 to 165 atoms): 1,102 to 1,493 s each on 16 vCPUs (AMD EPYC, Intel Xeon).", "r²SCAN+rVV10 search for a saddle in the DFT code, with the learned potential PET-MAD choosing the steps (165 atoms): 1,169 s on 32 vCPUs (AMD EPYC).", "r²SCAN+rVV10 single point, with a search for lower electronic states (165 atoms): 546 s on 32 vCPUs (AMD EPYC).", "rev-vdW-DF2 single point, with a search for lower electronic states, 7 runs (148 to 165 atoms): 579 to 2,407 s each on 16 vCPUs (AMD EPYC, Intel Xeon).", "optB88-vdW single point, with a search for lower electronic states, 7 runs (148 to 165 atoms): 620 to 2,050 s each on 16 vCPUs (AMD EPYC, Intel Xeon).", "rev-vdW-DF2 single point of a molecule in the DFT code, with a search for lower electronic states (5 atoms): 14 s on 8 vCPUs (AMD EPYC).", "optB88-vdW single point of a molecule in the DFT code, with a search for lower electronic states (5 atoms): 13 s on 8 vCPUs (AMD EPYC).", "rev-vdW-DF2 single point, with a search for lower electronic states, 2 runs (153 to 165 atoms): 337 to 602 s each on 32 vCPUs (Intel Xeon).", "optB88-vdW single point, with a search for lower electronic states, 2 runs (153 to 165 atoms): 707 to 1,178 s each on 32 vCPUs (Intel Xeon)."]}